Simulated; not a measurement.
{"formula": "CeAmPo6", "space_group": "Amm2", "property": "band gap", "method": {"name": "HSE06, without phonons or spin–orbit coupling", "program": "dft", "known_error": "In our tests HSE06 left no gap in two magnets that are measured to have one of about 1 eV or more."}, "notes": ["The calculation keeps the crystal's symmetry, so it could miss a gap that needs orbitals or charges to order, or atoms to pair.", "The remaining notes are on the crystal's structure and ground state.", "One compound that might be among its lowest competing phases, Ce₁₀Po₁₉ (structure by analogy, space group P4_2/n, with 58 atoms in its primitive cell), went uncalculated, so the energy above the hull may be too low.", "Nearly all the compounds of Am and Po from which the hull is built are copies of like elements' compounds, so a missing competing phase is likelier than usual.", "r²SCAN leaves the 4f electron of trivalent Ce at the Fermi level, which can make an insulator a metal. A partly filled 4f shell has several states in r²SCAN, and a calculation can end in one that is up to 0.1 eV per atom above the lowest.", "A partly filled 5f shell has several states in r²SCAN, and a calculation can end in one that is up to 0.1 eV per atom above the lowest, with another gap and another ranking of the magnetic orders. In our tests, r²SCAN's volumes for metals with moments on americium ran from 4 to 15% too large. In our tests against measurement, r²SCAN bound trivalent americium too weakly, by about 0.8 eV for each Am atom, and tetravalent by 0.4. So it can make americium divalent where it really isn't.", "The ground state's moments on americium are the spins alone, without the orbital moments that spin–orbit coupling brings. In trivalent americium, the usual kind, the orbital moment cancels the spin, so americium may really have no moment.", "DFT can miss strong correlation in the 5f bands of americium, so the real states at the Fermi level may be quite different.", "r²SCAN+rVV10 can give a metal moments that are too large, or that the real one lacks, and can choose the wrong order."], "caution": "The crystal's structure or ground state is in some doubt; see the notes after the results.", "structure": {"cell": {"a": 4.543, "b": 4.542, "c": 26.622}, "sites": [["Ce", "2a", 0, 0, 0], ["Am", "2b", 0.5, 0, 0.34], ["Po", "2a", 0, 0, 0.2406], ["Po", "2a", 0, 0, 0.5978], ["Po", "2a", 0, 0, 0.8736], ["Po", "2b", 0.5, 0, 0.0982], ["Po", "2b", 0.5, 0, 0.4659], ["Po", "2b", 0.5, 0, 0.7414]], "relaxed_in": "r²SCAN+rVV10", "starting_structure": "a guess, made by putting other elements into another crystal's structure, with its cell estimated from like compounds, by learned potentials and a fit to DFT's volumes"}, "values": {"band_gap_eV": 0.0}, "ground_state": {"method": "r²SCAN+rVV10", "program": "dft", "energy_above_hull_meV_per_atom": 13, "band_gap_eV": 0.0, "band_gap_with_spin_orbit_eV": 0.0, "magnetic_order": "ferromagnetic", "kind_of_order_is_decided_in_this_method": false}, "notes_on_the_results": {"notes": ["Neither spin has a gap at the Fermi level in HSE06.", "The remaining notes are on the crystal's structure and ground state.", "The magnetic order is undecided, since the lowest states are too close to rank with confidence.", "Spin–orbit coupling takes the ground state's density of states at the Fermi level from 0.62 to 0.88 per eV per atom. So large a change may come from a sharp peak, and is then unreliable."]}, "run_times": {"this_property": ["HSE06 single point with band energies, with its SCF unconverged, 2 runs (8 atoms, 72 k-points, bands at 11 k-points, spin-polarised): 76 s to 2.3 min each on 16 vCPUs (AMD EPYC).", "HSE06 single point with band energies, with its SCF unconverged (8 atoms, 72 k-points, bands at 11 k-points, spin-polarised): 70 s on 32 vCPUs (AMD EPYC).", "PBEsol+U single point, 3 runs (8 atoms, 20 k-points, spin-polarised): 16 to 36 s each on 4 vCPUs (AMD EPYC), summing to 77 s.", "PBEsol+U search for the lowest filling of the orbitals (8 atoms, 20 k-points, spin-polarised, light settings): 3.4 min on 4 vCPUs (Intel Xeon).", "HSE06 single point with band energies (8 atoms, 72 k-points, bands at 11 k-points, spin-polarised): 7.8 min on 32 vCPUs (AMD EPYC).", "Together these used 6.1 vCPU-hours."]}}